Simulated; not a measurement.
{"formula": "CaCO3", "space_group": "Pnma", "property": "Bader charges", "method": {"name": "r²SCAN, with Bader's analysis of the density", "program": "our DFT code", "known_error": "In our tests on over 100 crystals, our DFT code's and VASP's mean charges of an element differed by 0.01 e in the median, and by about 0.3 e at most, in perchlorates, where our DFT code's match a calculation with all the electrons."}, "notes": ["A Bader charge is not an oxidation state: in a salt it's usually smaller, and in an alloy it also counts how the atoms share the space.", "Our own script averages the atoms' charges, and gives any maximum of the density on a bond between two like atoms of a non-metal or metalloid to those atoms.", "The remaining notes are on the crystal's structure and ground state.", "The gap in r²SCAN is typically 20 to 30% too narrow, by our tests."], "values": {"mean_charges_e": {"Ca": 1.67, "C": 2.34, "O": -1.34}, "mean_basin_volumes_Å3": {"Ca": 11.8, "C": 2.7, "O": 13.9}}, "structure": {"cell": {"a": 5.694, "b": 4.956, "c": 7.945}, "sites": [["Ca", "4c", 0.2404, 0.25, 0.0848], ["C", "4c", 0.0866, 0.25, 0.7377], ["O", "4c", 0.0972, 0.25, 0.5769], ["O", "8d", 0.0884, 0.0258, 0.8195]], "relaxed_in": "r²SCAN", "starting_structure": "a measured one from the Crystallography Open Database"}, "ground_state": {"method": "r²SCAN", "program": "our DFT code", "energy_above_hull_meV_per_atom": 0, "magnetic_order": "none"}, "run_times": {"this_property": ["Our DFT code, r²SCAN single point with Bader charges (20 atoms, 180 k-points): 27 s on 4 vCPUs (AMD EPYC)."]}}